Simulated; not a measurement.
{"formula": "Ge3Se4", "space_group": "C2/m", "property": "lattice thermal conductivity", "of": {"temperature_K": 300}, "method": {"name": "harmonic phonons by finite displacements in r²SCAN", "program": "Our DFT code for the forces and phonopy 4.13 for the interpolation, with our own scripts for the force constants and sums", "known_error": "In our tests of r²SCAN, 11 of 136 crystals with a measured structure had an imaginary mode, and in 7 crystals whose lowest mode was at 20i to 73i cm⁻¹, VASP's lay within 9 cm⁻¹ of it."}, "notes": ["The electrons are smeared by 0.15 eV, which weakens any anomaly that comes from the Fermi surface.", "In a metal an imaginary mode can depend on the functional: in our test on a compound without moments, one of about 70i cm⁻¹ in r²SCAN was a real 75 in PBEsol.", "The k-points can move a metal's low modes far: in our tests a denser mesh raised one by half in one metal, and made a large imaginary one real in another.", "Wavevectors q are in the reciprocal axes of the conventional cell."], "caution": "Some of these results are doubtful; see the notes after them.", "values": {"conductivity_W_per_m_K": null}, "structure": {"cell": {"a": 14.49, "b": 3.759, "c": 6.601, "beta": 116.31}, "sites": [["Ge", "2a", 0, 0, 0], ["Ge", "4i", 0.261, 0, 0.2813], ["Se", "4i", 0.126, 0, 0.4556], ["Se", "4i", 0.3742, 0, 0.0332]], "relaxed_in": "r²SCAN", "starting_structure": "a calculated one from the Alexandria database"}, "ground_state": {"method": "r²SCAN", "program": "our DFT code", "energy_above_hull_meV_per_atom": 133, "magnetic_order": "none"}, "notes_on_the_results": {"notes": ["No conductivity was calculated, since the Boltzmann equation needs every phonon to be real.", "The imaginary modes weren't calculated again with more k-points, although too few can make one where the bands are steep.", "There are imaginary modes at 2 of the 6 wavevectors that were calculated. The lowest calculated mode is 50i cm⁻¹ at q = (1, 0, 1/2). It has 54% of its kinetic energy on Se and 46% on Ge. So the crystal, as calculated, would distort at 0 K, unless zero-point motion prevents it. Heat can make such a structure stable, which harmonic phonons can't show."]}, "run_times": {"this_property": ["Our DFT code, r²SCAN single point, 65 runs: from 15 s (7 atoms, 640 k-points) to 2.6 min (14 atoms, 320 k-points) on 16 vCPUs, summing to 63 min.", "phonopy, phonon spectrum and thermal properties from given force constants (7 atoms): 2 s on 4 vCPUs (AMD EPYC).", "phonopy, phonon density of states from given force constants (7 atoms): 2 s on 4 vCPUs (AMD EPYC).", "Together these used 17 vCPU-hours."]}}